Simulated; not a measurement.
{"property": "migration barrier, by several methods", "host": "Si2N2O", "host_structure": "orthorhombic", "defect": "interstitial C", "charge": 0, "unpaired_electrons": 0, "definition": "The highest point of the lowest path that was found on which the guest can travel without end in at least one direction, counted from the defect's lowest form (a form is a relaxed local minimum), at a fixed charge and spin. As for diffusion in equilibrium, the path needn't pass through that form, though a guest that starts there has to get out of it first. The guest may take a host atom's site while that atom stays beside it (within 3.3 Å for the lowest form, unless the path has a lower one, and about 4.7 Å on the way, or 0.3 Å more in the larger cell). It leaves out the energy to form the defect, and any trapping at others. That path is r²SCAN's, for travel in all three dimensions, to within about 0.05 eV. A rough first look in r²SCAN tried the charges +4, +2, 0 and −2, and set aside +4, for which it had no lowest form that held its carriers. This one was taken as the lowest of the rest over part of the gap. It needn't be the stable one at a given Fermi level.", "in_every_method": "The structures are r²SCAN's, in fixed supercells on the host's r²SCAN lattice, and the other methods' values are at those. A method shares the doubts of those that it builds on. There is no zero-point, thermal or spin–orbit term, and the two functionals have no added dispersion term. The values are for supercells with no spin polarisation, and a state with opposite moments on two parts of the defect can be lower.", "check_against_measurements": "The only measured barriers of interstitials in oxides were of H, Li and He in TiO₂, SnO₂ and In₂O₃. The methods agreed far better with each other than with those. The search can miss a lower form or path, which no later method would mend, and a measured barrier can include trapping or be along a harder direction.", "methods": [{"method": "r²SCAN", "program": "dft", "how": "Plane-wave PAW DFT, on the host's r²SCAN lattice, with the supercell fixed and all atoms free. Forms were relaxed from many starts and joined by climbing-image elastic bands, in r²SCAN at 420 eV, in 80 sites with one mean-value k-point. The search then went on from its low forms and hops in 240 sites with the Γ point. In all it took 144 relaxations and 129 bands in r²SCAN. r²SCAN's barrier is from single points on the deciding structures, at 520 eV with one mean-value k-point. Those runs were made earlier, and aren't among the times below.", "known_error": "It missed 5 measured barriers in oxides by 0.42 eV on average (at worst 1.16 too low).", "doubts": ["Some of these results are doubtful; see the notes after them."], "barrier_eV": 3.58, "notes_on_the_results": {"doubts": ["At the highest saddle the closed shell isn't the lowest electronic state. With opposite spins free to part, and no net moment, a single point is lower in r²SCAN by 0.05 eV; in HSE06, at its own highest saddle in the smaller cell, by 0.30 eV. The barrier as calculated is the closed shell's, and so may be too high, though another hop, which wasn't tested, could limit its fall. That was in the earlier runs, in which HSE06 also relaxed the structures."]}}, {"method": "HSE06", "program": "dft", "how": "r²SCAN's value, plus the change from r²SCAN to HSE06 in self-consistent single points, in 80 sites at 520 eV with one mean-value k-point.", "known_error": "It missed 5 measured barriers in oxides by 0.44 eV on average (at worst 1.17 too low).", "barrier_eV": 3.64}, {"method": "RPA+ on r²SCAN's orbitals", "program": "dft", "how": "r²SCAN's value, plus the change from r²SCAN to exact exchange with random-phase correlation and a local short-range correction, evaluated once on r²SCAN's orbitals. That is for the whole cell of 80 sites at 500 eV, without the cores' correlation, at the one k-point (½, ½, 0).", "known_error": "It missed 5 measured barriers in oxides by 0.47 eV on average (at worst 1.16 too low). Another k-point moved its change by up to 0.24 eV in a test with a small gap, and by 0.03 or less in four others.", "barrier_eV": 3.62, "each_run_with_its_scf": ["7.8 minutes on 32 vCPUs, with 16 GiB", "8.8 minutes on 32 vCPUs, with 16 GiB"]}, {"method": "RPA+ on HSE06's orbitals", "program": "dft", "how": "HSE06's value, plus the change from HSE06 to exact exchange with random-phase correlation and a local short-range correction, evaluated once on HSE06's orbitals. That is for the whole cell of 80 sites at 500 eV, without the cores' correlation, at the one k-point (½, ½, 0).", "known_error": "It missed 5 measured barriers in oxides by 0.47 eV on average (at worst 1.16 too low). Other k-points moved its change by up to 0.05 eV in five hops in Si and Ge.", "barrier_eV": 3.64, "each_run_with_its_scf": ["9.9 minutes on 32 vCPUs, with 24 GiB", "9.4 minutes on 32 vCPUs, with 24 GiB"]}, {"method": "CCSD(T) embedded in RPA+", "program": "dft", "how": "The value in RPA+ on HSE06's orbitals, plus the change when coupled cluster with singles, doubles and perturbative triples replaces it for 44 electrons on and around 1 C, 1 O, 4 N and 3 Si, in the same cell and at the same k-point. It keeps about 8 to 11 virtual natural orbitals for each occupied one, with an MP2 correction for more. The rest of the crystal stays in RPA+.", "known_error": "It missed 5 measured barriers in oxides by 0.46 eV on average (at worst 1.13 too low). A larger region or more virtual orbitals moved it by up to 0.03 eV in five simple closed-shell hops.", "barrier_eV": 3.66, "each_run_with_its_scf_and_rpa": ["24.0 minutes on 32 vCPUs, with 25 GiB", "20.7 minutes on 32 vCPUs, with 25 GiB"]}], "warnings_in_those_runs": {"correlation_precision": "With these settings, the correlated method runs partly below double precision."}, "structures": {"about": "r²SCAN's places in the smaller cell, in Å, of the atoms near the change, at the minimum and then at the saddle, where like atoms are paired by nearness. The saddle needn't lie beside the minimum, so the arrows needn't show a single hop, and an atom's periodic image may be nearer to the guest than the place that is shown. A star marks CCSD(T)'s region.", "unit_cell_ang": [[8.884, 0.0, 0.0], [0.0, 5.501, 0.0], [0.0, 0.0, 4.856]], "supercell_ang": [[8.884, -5.501, 0.0], [8.884, 5.501, 0.0], [0.0, -5.501, 9.712]], "atoms": ["C* 0.00 0.00 0.00 → -1.30 -0.44 -1.22", "O* 0.00 -1.23 -0.04 → 0.20 0.50 0.52", "N* -2.69 -0.51 -0.59 → -2.70 -0.59 -0.62", "Si* 1.74 0.71 0.16 → 1.74 0.78 0.27", "Si* -1.73 0.71 0.16 → -1.35 0.78 0.16", "Si* -2.93 -0.38 -2.28 → -2.97 -0.50 -2.37", "N* -1.96 0.85 -3.00 → -2.05 0.84 -3.02", "N* 2.04 0.88 1.84 → 2.25 1.00 1.89", "N* -2.03 0.88 1.84 → -1.98 0.85 1.78", "N 1.94 2.24 -0.59 → 1.91 2.27 -0.58", "Si -2.91 -2.04 0.17 → -2.96 -2.13 0.16", "N -2.51 -1.89 -3.02 → -2.62 -2.00 -3.08", "N 2.69 -0.51 -0.59 → 2.56 -0.48 -0.57", "N -1.93 2.24 -0.59 → -1.89 2.25 -0.59", "O 0.00 2.61 2.33 → 0.04 2.61 2.39", "O 0.00 -2.78 2.39 → -0.02 -2.75 2.35", "O 0.00 -2.78 -2.50 → -0.01 -2.82 -2.56", "Si -1.57 -3.12 -2.26 → -1.58 -3.13 -2.30", "N -2.00 -3.28 -0.61 → -1.97 -3.29 -0.62", "N 2.00 -3.28 -0.61 → 1.94 -3.22 -0.58", "Si -1.57 2.37 -2.26 → -1.60 2.35 -2.27", "Si 2.91 -2.04 0.17 → 2.89 -2.00 0.19", "Si 1.58 2.37 2.59 → 1.63 2.41 2.63", "N 2.52 -1.89 1.84 → 2.49 -1.83 1.86", "N -2.51 -1.89 1.84 → -2.53 -1.92 1.81", "Si -1.58 2.37 2.59 → -1.55 2.32 2.57"]}, "run_times": ["r²SCAN single point, in the DFT code, 2 runs (81 atoms): 5 to 8 s each on 16 vCPUs (AMD EPYC).", "HSE06 single point, in the DFT code, 2 runs (81 atoms): 25 to 27 s each on 16 vCPUs (AMD EPYC).", "RPA+ single point on r²SCAN's orbitals, in the DFT code, 2 runs (81 atoms): 468 to 532 s each on 32 vCPUs (AMD EPYC).", "RPA+ single point on HSE06's orbitals, in the DFT code, 2 runs (81 atoms): 564 to 595 s each on 32 vCPUs (AMD EPYC).", "CCSD(T) within RPA+ single point on HSE06's orbitals, in the DFT code, 2 runs (81 atoms): 1,244 to 1,444 s each on 32 vCPUs (AMD EPYC)."]}